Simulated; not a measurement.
{"formula": "Mg2VN3", "space_group": "C2/c", "property": "infrared spectrum", "method": {"name": "r²SCAN, from the harmonic vibrations at Γ and the Born charges", "program": "dft", "known_error": "In our tests of r²SCAN on 200 measured infrared and Raman lines of 41 crystals, half of the frequencies were within 1.6% and nine in ten within 7%, soft ones worst, but no intensity was compared with a measurement."}, "notes": ["By symmetry, the optical modes are 8Ag + 10Bg, seen in Raman spectra alone; and 7Au + 8Bu, seen in infrared spectra alone.", "Only a few kinds of bond are examined in naming a mode's motion, so it may also stretch others.", "The lines are at their harmonic, transverse frequencies, and a negative one is imaginary. Stability away from Γ wasn't calculated. Intensities are areas, averaged over directions and for a mole of the formula as it's written. A relative one has the largest as 100, and is null where symmetry forbids the line. Brackets give the direction of the field that is absorbed. Only the main shares of the kinetic energy are given."], "caution": "Some of these results are doubtful; see the notes after them.", "structure": {"cell": {"a": 9.304, "b": 5.967, "c": 5.461, "beta": 118.22}, "sites": [["Mg", "8f", 0.1669, 0.0834, 0.0819], ["V", "4e", 0, 0.4157, 0.25], ["N", "4e", 0, 0.117, 0.25], ["N", "8f", 0.1505, 0.4347, 0.0602]], "relaxed_in": "r²SCAN", "starting_structure": "a guess, made by putting other elements into another crystal's structure, and relaxing or resizing it with learned potentials"}, "values": {"infrared_active_lines": 15, "strongest_line_cm-1": null, "as_calculated_for_the_unstable_structure": {"strongest_line_cm-1": null, "its_intensity_km_per_mol": null, "total_intensity_km_per_mol": 10899, "highest_polar_longitudinal_frequency_cm-1": 873, "lines": [{"frequency_cm-1": -245, "symmetry": "Bu (⊥ b)", "relative_intensity": 100, "raman_active": false, "kinetic_energy": "V 54%, N 39%", "motion": "stretches V–N"}, {"frequency_cm-1": -68, "symmetry": "Bg", "relative_intensity": null, "raman_active": true, "kinetic_energy": "V 90%", "motion": "stretches V–N"}, {"frequency_cm-1": 255, "symmetry": "Ag", "relative_intensity": null, "raman_active": true, "kinetic_energy": "Mg 69%, N 18%"}, {"frequency_cm-1": 277, "symmetry": "Au (∥ b)", "relative_intensity": 0, "raman_active": false, "kinetic_energy": "Mg 92%"}, {"frequency_cm-1": 279, "symmetry": "Bg", "relative_intensity": null, "raman_active": true, "kinetic_energy": "Mg 56%, V 25%, N 19%"}, {"frequency_cm-1": 287, "symmetry": "Bu (⊥ b)", "relative_intensity": 7, "raman_active": false, "kinetic_energy": "Mg 71%, N 20%"}, {"frequency_cm-1": 287, "symmetry": "Ag", "relative_intensity": null, "raman_active": true, "kinetic_energy": "Mg 80%"}, {"frequency_cm-1": 309, "symmetry": "Ag", "relative_intensity": null, "raman_active": true, "kinetic_energy": "Mg 56%, V 33%"}, {"frequency_cm-1": 320, "symmetry": "Bu (⊥ b)", "relative_intensity": 25, "raman_active": false, "kinetic_energy": "Mg 48%, N 37%"}, {"frequency_cm-1": 339, "symmetry": "Bg", "relative_intensity": null, "raman_active": true, "kinetic_energy": "N 50%, Mg 43%"}, {"frequency_cm-1": 366, "symmetry": "Bg", "relative_intensity": null, "raman_active": true, "kinetic_energy": "Mg 83%"}, {"frequency_cm-1": 375, "symmetry": "Au (∥ b)", "relative_intensity": 0, "raman_active": false, "kinetic_energy": "Mg 82%"}, {"frequency_cm-1": 390, "symmetry": "Bu (⊥ b)", "relative_intensity": 13, "raman_active": false, "kinetic_energy": "Mg 53%, N 38%"}, {"frequency_cm-1": 402, "symmetry": "Bu (⊥ b)", "relative_intensity": 12, "raman_active": false, "kinetic_energy": "N 63%, Mg 32%"}, {"frequency_cm-1": 402, "symmetry": "Bg", "relative_intensity": null, "raman_active": true, "kinetic_energy": "Mg 66%, N 32%"}, {"frequency_cm-1": 402, "symmetry": "Au (∥ b)", "relative_intensity": 18, "raman_active": false, "kinetic_energy": "Mg 79%"}, {"frequency_cm-1": 407, "symmetry": "Ag", "relative_intensity": null, "raman_active": true, "kinetic_energy": "Mg 67%, V 20%"}, {"frequency_cm-1": 441, "symmetry": "Bg", "relative_intensity": null, "raman_active": true, "kinetic_energy": "V 37%, Mg 35%, N 28%"}, {"frequency_cm-1": 447, "symmetry": "Ag", "relative_intensity": null, "raman_active": true, "kinetic_energy": "N 88%", "motion": "stretches V–N"}, {"frequency_cm-1": 472, "symmetry": "Au (∥ b)", "relative_intensity": 0, "raman_active": false, "kinetic_energy": "N 98%", "motion": "stretches V–N"}, {"frequency_cm-1": 505, "symmetry": "Bu (⊥ b)", "relative_intensity": 0, "raman_active": false, "kinetic_energy": "N 83%, Mg 16%"}, {"frequency_cm-1": 513, "symmetry": "Ag", "relative_intensity": null, "raman_active": true, "kinetic_energy": "N 85%, Mg 15%"}, {"frequency_cm-1": 526, "symmetry": "Bg", "relative_intensity": null, "raman_active": true, "kinetic_energy": "N 87%"}, {"frequency_cm-1": 561, "symmetry": "Bu (⊥ b)", "relative_intensity": 10, "raman_active": false, "kinetic_energy": "N 96%"}, {"frequency_cm-1": 561, "symmetry": "Bg", "relative_intensity": null, "raman_active": true, "kinetic_energy": "N 96%"}, {"frequency_cm-1": 567, "symmetry": "Au (∥ b)", "relative_intensity": 2, "raman_active": false, "kinetic_energy": "N 87%"}, {"frequency_cm-1": 617, "symmetry": "Bg", "relative_intensity": null, "raman_active": true, "kinetic_energy": "N 97%"}, {"frequency_cm-1": 634, "symmetry": "Bu (⊥ b)", "relative_intensity": 58, "raman_active": false, "kinetic_energy": "N 65%, V 32%", "motion": "stretches V–N"}, {"frequency_cm-1": 705, "symmetry": "Ag", "relative_intensity": null, "raman_active": true, "kinetic_energy": "N 84%", "motion": "stretches V–N"}, {"frequency_cm-1": 706, "symmetry": "Au (∥ b)", "relative_intensity": 54, "raman_active": false, "kinetic_energy": "N 68%, V 29%", "motion": "stretches V–N"}, {"frequency_cm-1": 707, "symmetry": "Bg", "relative_intensity": null, "raman_active": true, "kinetic_energy": "N 82%, V 17%", "motion": "stretches V–N"}, {"frequency_cm-1": 783, "symmetry": "Au (∥ b)", "relative_intensity": 0, "raman_active": false, "kinetic_energy": "N 100%", "motion": "stretches V–N"}, {"frequency_cm-1": 815, "symmetry": "Ag", "relative_intensity": null, "raman_active": true, "kinetic_energy": "N 92%", "motion": "stretches V–N"}]}}, "ground_state": {"method": "r²SCAN", "program": "dft", "energy_above_hull_meV_per_atom": 21, "magnetic_order": "none"}, "notes_on_the_results": {"notes": ["The mode at 245i cm⁻¹ would give the strongest line if its frequency were real. No line or strength counts as a value, since the structure is unstable.", "The Born charges, as means over directions and each element's atoms, are 2.11 for Mg, 5.13 for V and −3.11 for N. A line's dipole needn't follow from the mean Born charges, since their principal values run from 1.55 to 2.73 for Mg, from 2.89 to 8.69 for V and from −5.46 to −1.17 for N.", "An imaginary frequency means that in r²SCAN the crystal would distort along that vibration. Moving the atoms along the vibration at 245i cm⁻¹ would lower the space group to Cc.", "The remaining notes are on the crystal's structure and ground state.", "The crystal lies 21 meV per atom above another structure of this formula, one from the Materials Project in space group Cmc2_1.", "At its size, the gap in r²SCAN is typically 20 to 40% too narrow, by our tests, and can be under half the real one."]}, "run_times": {"this_property": ["r²SCAN DFPT Γ-point phonons, permittivity and Born charges with their ground state (12 atoms, 180 k-points, further k-points of its own for the field's response): 72 s on 16 vCPUs (Intel Xeon)."]}}